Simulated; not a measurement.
{"formula": "TlMnICl2", "space_group": "P2_1/m", "property": "orbital make-up of the electronic states", "method": {"name": "r²SCAN+U+rVV10 (U = 1.7 eV on Mn), with Löwdin's projections of the states", "program": "our DFT code", "known_error": "In our tests on eleven compounds of Cr to Ni, VASP's U, which acts on other orbitals than our DFT code's, gave the d states 1 to 9 points more of the valence edge, in one made the lowest empty state another band's, and moved the d states' centre up by up to 0.4 eV and the anion's p down by up to 0.6 in the five where those were compared, while another choice of orbitals often changes a share by 10 to 60% of itself."}, "notes": ["Our DFT code projects the states on free atoms' orbitals, made orthogonal by Löwdin's method, and our own script averages over energy, so counts and shares are approximate.", "A shell's centre is the mean energy of the middle 80% of its filled states, over all its element's atoms, and its marks are the means around their 10% and 90% points. Its count includes its share of the bonds, so a formally empty shell has one too.", "The U lowers the filled states of the shell that it acts on and raises the empty ones, so these figures depend on its size.", "The shares of the highest filled and the lowest empty state are means over any states that are degenerate with them. Those within 0.3 eV can differ, since a flatter band nearby can outweigh that state.", "The rest of the states lies in shells that aren't named, such as most elements' outer s, or in no orbital, as between the atoms. Most metals' empty p shells aren't projected on, so their neighbours' counts and shares take in part of that weight.", "These states are calculated without spin–orbit coupling, which would split I 5p and Tl 6p.", "The remaining notes are on the crystal's structure and ground state.", "In our tests on five chlorides and bromides, the gap in r²SCAN with a U was up to 1.5 eV too narrow.", "With spin–orbit coupling a gap in r²SCAN+U+rVV10 is usually too narrow, so it needn't be nearer the real one than the gap without.", "r²SCAN+U+rVV10 can choose the wrong magnetic order, or give one to a crystal that really has none."], "caution": "The crystal's structure or ground state is in some doubt; see the notes after the results.", "values": {"filled_shells": {"Tl 6s": {"electrons_per_atom": 2.0, "centre_eV": -3.49, "lower_mark_eV": -4.7, "upper_mark_eV": -0.3}, "Tl 6p": {"electrons_per_atom": 0.8, "centre_eV": null, "lower_mark_eV": null, "upper_mark_eV": -0.8}, "Mn 3d": {"electrons_per_atom": 5.2, "centre_eV": -3.22, "lower_mark_eV": -4.5, "upper_mark_eV": -1.1}, "I 5p": {"electrons_per_atom": 5.4, "centre_eV": -1.2, "lower_mark_eV": -3.2, "upper_mark_eV": -0.3}, "Cl 3p": {"electrons_per_atom": 5.6, "centre_eV": -2.6, "lower_mark_eV": -4.6, "upper_mark_eV": -1.0}}, "shares_within_0.3_eV_of_the_valence_band_top_percent": {"I 5p": 55, "Tl 6s": 22, "Cl 3p": 17, "Mn 3d": 4, "Tl 6p": 2, "the rest": 1}, "shares_within_0.3_eV_of_the_conduction_band_bottom_percent": {"Tl 6p": 42, "Mn 3d": 41, "Cl 3p": 3, "I 5p": 1, "the rest": 13}, "shares_of_the_highest_filled_state_percent": {"I 5p": 54, "Tl 6s": 27, "Cl 3p": 16, "Mn 3d": 2, "Tl 6p": 1, "the rest": 1}, "shares_of_the_lowest_empty_state_percent": {"Tl 6p": 67, "Mn 3d": 12, "Cl 3p": 4, "I 5p": 1, "the rest": 15}}, "structure": {"cell": {"a": 8.469, "b": 5.193, "c": 7.205, "beta": 92.75}, "sites": [["Tl", "2e", 0.1581, 0.25, 0.2693], ["Mn", "2e", 0.4478, 0.25, 0.8055], ["I", "2e", 0.1264, 0.25, 0.7542], ["Cl", "2e", 0.5342, 0.25, 0.1368], ["Cl", "2e", 0.656, 0.25, 0.6051]], "relaxed_in": "r²SCAN+U+rVV10 (U = 1.7 eV on Mn)", "starting_structure": "a calculated one from the Alexandria database"}, "ground_state": {"method": "r²SCAN+U+rVV10", "program": "our DFT code", "energy_above_hull_meV_per_atom": 79, "magnetic_order": "antiferromagnetic"}, "notes_on_the_results": {"notes": ["Part of Tl 6p lies far down, among the s bands, which pull its lower mark down to −13.1 eV, and can pull its centre too, which comes out at −3.74 eV, so neither is given as a value.", "Energies are from the valence-band top, and states are counted down to −12 eV, or −17 for Tl 6s, Tl 6p, I 5p and Cl 3p. A shell may have gaps between its marks, so its centre is a mean and needn't be a level. Weight in a distant band can pull a mark far out, and the centre too.", "The remaining notes are on the crystal's structure and ground state.", "The crystal's relaxation moved far from the starting structure.", "In its magnetic order, a distortion shifts atoms by up to 0.01 Å, which is averaged out in the structure that is given."]}, "run_times": {"this_property": ["Our DFT code, r²SCAN+U+rVV10 single point with density of states (20 atoms, 48 k-points, 448-point k-mesh for the density of states, spin-polarised): 8.4 min on 16 vCPUs (Intel Xeon)."]}}